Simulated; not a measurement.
{"formula": "NiPtZn3", "space_group": "C2/c", "property": "Bader charges", "method": {"name": "r²SCAN, with Bader's analysis of the density", "program": "our DFT code", "known_error": "In our tests on over 100 crystals, our DFT code's and VASP's mean charges of an element differed by 0.01 e in the median, and by about 0.3 e at most, in perchlorates, where our DFT code's match a calculation with all the electrons."}, "notes": ["Sites are numbered by element in the order of the structure's list, and are given only where an element's atoms differ by 0.05 e or more.", "A Bader charge is not an oxidation state: in a salt it's usually smaller, and in an alloy it also counts how the atoms share the space.", "Our own script averages the atoms' charges, and gives any maximum of the density on a bond between two like atoms of a non-metal or metalloid to those atoms.", "Electrons between the atoms, as in an electride, count as an atom's unless the density has a maximum there.", "The values leave out spin–orbit coupling."], "structure": {"cell": {"a": 4.447, "b": 13.692, "c": 4.453, "beta": 104.46}, "sites": [["Ni", "4e", 0, 0.1468, 0.25], ["Pt", "4e", 0, 0.3502, 0.25], ["Zn", "4e", 0, 0.553, 0.25], ["Zn", "4e", 0, 0.7506, 0.25], ["Zn", "4e", 0, 0.9501, 0.25]], "relaxed_in": "r²SCAN", "starting_structure": "a calculated one from the Alexandria database"}, "values": {"mean_charges_e": {"Ni": -0.09, "Pt": -1.03, "Zn": 0.37}, "charges_of_unlike_sites_e": {"Zn1": 0.37, "Zn2": 0.47, "Zn3": 0.28}, "mean_basin_volumes_Å3": {"Ni": 12.3, "Pt": 19.2, "Zn": 11.4}}, "ground_state": {"method": "r²SCAN", "program": "our DFT code", "energy_above_hull_meV_per_atom": 34, "magnetic_order": "none"}, "run_times": {"this_property": ["Our DFT code, r²SCAN single point with Bader charges (10 atoms, 756 k-points): 20 s on 16 vCPUs (AMD EPYC)."]}}